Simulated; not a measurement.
{"formula": "Cr2Rh6Pt", "space_group": "C2/m", "property": "relaxed structure and formation energy", "method": {"name": "r²SCAN", "program": "dft", "known_error": "On magnetic metals in our tests, it missed measured formation enthalpies by 0.08 eV per atom and volumes by 2% on average. Its competing phases and elements may have used any of our builds. Put on one zero, their energies agreed within 0.13 meV per atom in nine of ten, but about one magnetic run in fifty ended in another state."}, "notes": ["A learned potential took the relaxation's first steps, and DFT finished it. No distortion of lower symmetry was looked for, except any that an order of spins or orbitals brings, so the crystal may be unstable against one.", "The values with spin–orbit coupling rest on a further run, with no atom moved and the spins started along c. All the others leave it out.", "The hull is built from a list of measured and predicted phases of these elements, in the same method. Most of those were relaxed by a learned potential and then loosely by DFT, which in a few left the potential's cell as it was.", "In our tests the cohesive energies of 22 transition metals missed by 0.4 eV per atom on average, and a compound carries its elements' errors in proportion.", "The states at the Fermi level are averaged over about 0.1 eV.", "A label such as Rh1 counts that element's sites, in the structure's order.", "The formation energy is relative to antiferromagnetic bcc Cr, fcc Rh and fcc Pt.", "Our list of phases has no other structure of this formula, so none was compared.", "r²SCAN puts the magnetic metals Cr, Fe and Co too low in energy beside many of their compounds, so one that has been made can seem unstable, most of all where that element is among its competing phases. In our tests, the formation energies of CoSb, Co₂P, Zr₂Co, HfCo₂, FeGe, FeSi and Cr₃Si lay about 0.1 to 0.2 eV per atom above measured ones, but those of Pt's alloys with Cr or Fe (CrPt₃, FePt, FePt₃ and Fe₃Pt) lay about as far below.", "r²SCAN can give a metal moments that are too large, or that the real one lacks, and can choose the wrong order."], "values": {"formation_energy_eV_per_atom": -0.128, "energy_above_hull_meV_per_atom": 46, "cohesive_energy_eV_per_atom": 5.16, "band_gap_eV": 0.0, "states_at_fermi_level_per_eV_per_atom": 1.05, "unenhanced_sommerfeld_coefficient_mJ_per_K2_per_mol_of_atoms": 2.47, "density_g_per_cm3": 12.27, "volume_Å3_per_atom": 13.78, "magnetic_order": "antiferromagnetic", "kind_of_order_is_decided_in_this_method": true, "net_moment_μB_per_formula_unit": 0.0, "formation_energy_with_spin_orbit_eV_per_atom": -0.129, "band_gap_with_spin_orbit_eV": 0.0, "states_at_fermi_level_with_spin_orbit_per_eV_per_atom": 1.04, "dimensions_of_bonding": 3, "is_polar": false, "nearest_neighbours_Å": {"Cr–Rh": 2.66, "Rh–Rh": 2.66, "Rh–Pt": 2.69}, "neighbours": {"Cr": "10 Rh at 2.66 to 2.71 Å and 2 Pt at 2.70 Å [cuboctahedron]", "Rh1": "3 Cr (1 at 2.67 and 2 at 2.71 Å), 8 Rh (3 at 2.67, 2 at 2.68 and 3 at 2.70 Å) and 1 Pt at 2.70 Å [cuboctahedron]", "Rh2": "3 Cr (1 at 2.66 and 2 at 2.70 Å) and 9 Rh at 2.66 to 2.71 Å [cuboctahedron]", "Rh3": "5 Rh (2 at 2.67, 1 at 2.71 and 2 at 2.72 Å), 4 Cr (1 at 2.67, 2 at 2.70 and 1 at 2.71 Å) and 3 Pt (2 at 2.69 and 1 at 2.71 Å) [cuboctahedron]", "Pt": "8 Rh (4 at 2.69, 2 at 2.70 and 2 at 2.71 Å) and 4 Cr at 2.70 Å [cuboctahedron]"}, "shortest_distances_of_other_pairs_Å": {"Cr–Cr": 3.81, "Pt–Pt": 3.81}, "lowest_mixture_of_other_formulas": [{"formula": "CrRh3", "space_group": "Pm-3m", "share_of_atoms": 0.444, "formation_energy_eV_per_atom": -0.155, "structure_is_from": "the Materials Project"}, {"formula": "Rh", "share_of_atoms": 0.333}, {"formula": "CrPt", "space_group": "P4/mmm", "share_of_atoms": 0.222, "formation_energy_eV_per_atom": -0.477, "structure_is_from": "the Materials Project"}], "energy_above_that_mixture_meV_per_atom": 46}, "structure": {"cell": {"a": 8.507, "b": 3.814, "c": 8.068, "beta": 108.6}, "sites": [["Cr", "4i", 0.3328, 0, 0.7771], ["Rh", "4i", 0.0022, 0, 0.6662], ["Rh", "4i", 0.3324, 0, 0.4477], ["Rh", "4i", 0.3357, 0, 0.1136], ["Pt", "2a", 0, 0, 0]], "relaxed_in": "r²SCAN", "before_relaxation": {"source": "a calculated one from the Alexandria database", "space_group": "C2/m", "cell": {"a": 8.539, "b": 3.833, "c": 8.109, "beta": 108.33}, "sites": [["Cr", "4i", 0.3309, 0, 0.7762], ["Rh", "4i", 0.0008, 0, 0.6671], ["Rh", "4i", 0.3309, 0, 0.4451], ["Rh", "4i", 0.3337, 0, 0.1125], ["Pt", "2a", 0, 0, 0]]}}, "run_times": {"relaxation_and_ground_state": ["The learned potential PET-OMat, first guess at the structure, which DFT may not use (9 atoms): 16 s on 4 vCPUs (AMD EPYC).", "r²SCAN single point (9 atoms, 72 k-points, spin-polarised): 45 s on 4 vCPUs (AMD EPYC).", "r²SCAN single point (9 atoms, 384 k-points, spin-polarised, light settings): 31 s on 16 vCPUs (AMD EPYC).", "r²SCAN relaxation, 2 runs (spin-polarised, 5 steps): 18 s (9 atoms, 320 k-points) and 26 s (18 atoms, 150 k-points) on 16 vCPUs (AMD EPYC).", "r²SCAN single point (9 atoms, 384 k-points, light settings): 12 s on 4 vCPUs (AMD EPYC).", "r²SCAN single point, 14 runs (spin-polarised): from 10 s (9 atoms, 384 k-points, light settings) to 50 s (18 atoms, 192 k-points, light settings) on 16 vCPUs, summing to 5.9 min.", "r²SCAN single point with band energies (18 atoms, 350 k-points, bands at 286 k-points, spin-polarised): 74 s on 16 vCPUs (AMD EPYC).", "r²SCAN single point with density of states (18 atoms, 72 k-points, 576-point k-mesh for the density of states, spin-polarised): 38 s on 16 vCPUs (AMD EPYC).", "r²SCAN+SOC single point with density of states (18 atoms, 72 k-points, 576-point k-mesh for the density of states): 2.5 min on 16 vCPUs (AMD EPYC).", "Together these used 3.1 vCPU-hours."]}}